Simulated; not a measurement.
{"formula": "TiAs2", "space_group": "C2/m", "property": "plasma frequency and Fermi velocity", "method": {"name": "r²SCAN", "program": "The DFT code and BoltzTraP2 26.3.1", "known_error": "In our tests on 28 metals, its plasma frequencies missed the measured ones by 13% in the median and were mostly too high, most of all in the magnets Fe and FeSn, at 1.7 and 2.6 times the measured."}, "notes": ["BoltzTraP2 interpolated the bands from 3958 irreducible k-points. The sums over the Fermi surface are at 300 K, without spin–orbit coupling. The plasma frequency is Drude's, unscreened. All electrons are taken to have one mean free path λ, which isn't calculated. Correlations that make electrons heavier are left out."], "caution": "The crystal's structure or ground state is in some doubt; see the notes after the results.", "values": {"plasma_frequency_eV": 2.87, "rms_fermi_velocity_1e5_m_per_s": 4.07, "resistivity_times_mean_free_path_1e-16_ohm_m2": 25.9, "lowest_plasma_frequency_eV": 2.21, "highest_plasma_frequency_eV": 3.47, "resistivity_times_mean_free_path_along_best_axis_1e-16_ohm_m2": 18.9, "resistivity_times_mean_free_path_along_worst_axis_1e-16_ohm_m2": 38.8}, "structure": {"cell": {"a": 9.085, "b": 3.515, "c": 7.129, "beta": 112.94}, "sites": [["Ti", "4i", 0.1712, 0, 0.1773], ["As", "4i", 0.1514, 0, 0.539], ["As", "4i", 0.4458, 0, 0.1416]], "relaxed_in": "r²SCAN", "starting_structure": "a calculated one from the Alexandria database"}, "ground_state": {"method": "r²SCAN", "program": "dft", "energy_above_hull_meV_per_atom": 56, "magnetic_order": "none"}, "notes_on_the_results": {"notes": ["The plasma frequency is 3.47 eV at 15° from a, 2.80 along b and 2.21 at 15° from the normal to the ab plane, with a root mean square of 2.87. On their own k-mesh, these sums have 0.33 states per eV and atom at the Fermi level.", "The resistivity times λ is 18.9 × 10⁻¹⁶ Ω m² at 17° from a, 27.0 along b and 38.8 at 17° from the normal to the ab plane, with a harmonic mean of 25.9.", "The remaining notes are on the crystal's structure and ground state.", "Another structure of this formula, one from the Materials Project in space group Pnnm, lies 44 meV per atom below the crystal."]}, "run_times": {"this_property": ["r²SCAN single point with band energies (6 atoms, 480 k-points, bands at 198 k-points): 24 s on 4 vCPUs (Intel Xeon).", "r²SCAN single point with band energies, 7 runs (6 atoms, 480 k-points): from 9 s (bands at 516 k-points) to 29 s (bands at 1,979 k-points) on 16 vCPUs (Intel Xeon), summing to 2.2 min.", "BoltzTraP2, band interpolation and Boltzmann transport, 3 runs (6 atoms, 4 bands): from 3 s (198 irreducible k-points) to 11 s (1,528 irreducible k-points) on 4 vCPUs (AMD EPYC), summing to 18 s.", "BoltzTraP2, band interpolation and Boltzmann transport (6 atoms, 4 bands, 3,958 irreducible k-points): 29 s on 32 vCPUs (AMD EPYC).", "Together these used 53 vCPU-minutes."]}}